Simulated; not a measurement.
{"material": "amorphous SiO₂/largely crystalline HfO₂ with an oxide layer of 75% La and 25% Tc", "family": "dipole layers between amorphous silica and largely crystalline hafnia", "design": {"dopant": "La", "codopant": "Tc", "share": 25}, "added_cations_1e14_per_cm2": {"La": 5.44, "Tc": 1.81}, "method": "Learned potentials made this structure. NEP89 quenched the two films, and PET-MAD relaxed them, and then, with every mass set to 25 u, melted the middle of the stack at 5000 K, held it at 3200 K for 4.5 ps, cooled it to 1400 K in 9 ps and then to 100 K, and relaxed it. r²SCAN at 500 eV (PAW, Γ point, dipole correction) then relaxed it for up to 12 steps, towards 0.12 eV/Å. Atoms tagged 0 stayed where the potentials put them, and those tagged 2 moved as one body. The undoped stacks' and crystalline oxides' values were calculated beforehand in the DFT code, with the same PAW files. A threshold shift is the vacuum step of a blank, which is the same stack with a layer of HfO₂, less this stack's. In trials with Tc alone, no chain of bonds joined the silica to the hafnia in 8 of 11 cells. The shift of such a cell is that of two separate faces with the oxide between them, and not of a bonded gate stack.", "check_against_measurements": "This method missed its check: for six elements, differences between mean shifts were 0.32 V off, where 0.25 was allowed and predicting no change gives 0.44. That supports a large change's direction, and not its size. The other quantities are unchecked. No measured shift was compared for Tc.", "limits": "There is no silicon channel, gate metal or fixed charge, and the layer was put at the interface by hand. The potentials have no explicit long-range electrostatics. PET-MAD's energies favour large dipoles more than r²SCAN's do, so it probably exaggerates differences between layers. The slab's free faces can set its gap. The melt's height is fixed by an assumed volume for each oxide, which the added thickness mostly repeats.", "note": "This is one small glass. Its step scatters from glass to glass by 0.6 to 1.2 V, depending on the layer, so only the mean of many is a prediction. A state's shares are as the DFT code divides it among the atoms, and another division would give other shares.", "zero_of_the_shifts": "The blank only adds HfO₂ to HfO₂, which should shift nothing, yet its vacuum step lies 0.26 ± 0.05 V from that of the stack with no layer, for an unknown cause. So the zero of these shifts is unsure by about that much, and those from the blank were mostly more negative than the measured ones.", "threshold_shift_of_all_cells_V": {"mean": -0.511, "standard_error": 0.071, "cells": 113, "mean_from_the_stack_with_no_layer": -0.247}, "r2SCAN": {"vacuum_step_hafnia_less_silica_eV": -0.729, "slab_gap_eV": 1.011, "highest_filled_state_shares": {"O": 0.93, "Si": 0.0, "Hf": 0.01, "La": 0.05, "Tc": 0.0}, "lowest_empty_state_shares": {"O": 0.47, "Si": 0.0, "Hf": 0.02, "La": 0.02, "Tc": 0.5}, "threshold_shift_V": -0.221, "largest_force_left_eV_per_angstrom": 0.071, "dopants": {"La": {"effective_coordination_number": 5.01, "oxygen_bond_angstrom": 2.406, "share_of_its_oxygens_on_Si": 0.33, "share_of_its_oxygens_on_Hf": 0.7}, "Tc": {"effective_coordination_number": 4.31, "oxygen_bond_angstrom": 1.779, "share_of_its_oxygens_on_Si": 0.0, "share_of_its_oxygens_on_Hf": 0.67}}, "Si_O_Si_bridges": 44, "oxygens_on_one_Si": 8, "O_O_bonds": 0}, "structure_from_the_learned_potentials": {"cell_angstrom": [10.5, 10.5, 30.0], "elements": "O O O O Si O O Si O O O Si O O Si O O Si O O O O O O O O O O Si O Si O Si O O Si O Si O O O O Si O Si O O Si O O Si Si Si O O Si O O O O O Si Si O Si Si O Si Si Si O O O O O O O O O O Hf Hf Hf Hf Hf O Hf O O Hf Hf O O O O O O O O Hf O O O Hf Hf O Hf O O Hf Hf O Hf O O Hf O O O O O O Hf O O Hf Hf Hf O O Hf Hf Hf O Hf O O O O O O O O O O O La O O O La O O O La Tc La Tc O La La O O O O O O O", "tags": "010000101011000010001100101101100111011101101010101010001111111000110110212121212221211122121222221122121221111222212111122112112111222211111221111111111111111111111111", "positions_angstrom": [[1.927, 1.31, 7.586], [5.976, 8.883, 13.714], [3.949, 4.829, 5.815], [0.362, 1.265, 5.465], [1.901, 1.433, 5.953], [4.692, 8.739, 5.331], [7.45, 6.442, 12.045], [2.369, 4.428, 5.945], [6.453, 3.572, 14.914], [0.579, 6.617, 7.388], [1.944, 6.102, 13.263], [6.017, 5.797, 11.626], [9.398, 4.539, 7.166], [5.057, 4.369, 8.015], [8.849, 8.543, 6.01], [2.846, 0.21, 5.438], [0.608, 9.377, 11.958], [0.757, 1.27, 8.702], [10.086, 7.746, 5.289], [2.122, 8.178, 5.81], [7.79, 0.025, 14.284], [4.33, 5.21, 15.093], [7.41, 8.107, 5.378], [7.438, 3.297, 8.391], [5.761, 2.391, 10.073], [5.612, 6.641, 6.624], [4.589, 7.782, 9.268], [2.312, 6.385, 10.678], [5.364, 5.053, 6.584], [2.809, 4.665, 17.44], [3.334, 1.881, 12.68], [6.166, 9.104, 7.449], [8.04, 3.655, 6.914], [2.501, 0.862, 13.62], [10.038, 5.816, 9.22], [9.704, 7.476, 8.906], [9.86, 1.13, 7.898], [1.256, 9.267, 10.52], [4.409, 1.027, 11.842], [0.638, 2.648, 9.611], [2.357, 2.89, 5.391], [8.408, 8.789, 12.491], [5.109, 4.091, 14.201], [6.804, 4.389, 6.103], [0.86, 2.906, 11.238], [1.598, 4.3, 7.4], [2.84, 8.842, 10.8], [5.981, 8.136, 6.141], [6.8, 0.254, 11.719], [1.528, 5.65, 5.19], [5.608, 0.917, 10.791], [9.491, 1.085, 6.31], [6.078, 3.736, 9.186], [8.904, 10.156, 5.859], [3.611, 9.394, 7.637], [0.962, 7.053, 5.871], [8.095, 7.941, 16.271], [0.506, 8.321, 9.413], [8.569, 7.725, 10.066], [1.238, 0.196, 9.773], [6.184, 4.968, 10.246], [7.151, 9.746, 12.986], [3.59, 7.424, 10.519], [8.875, 8.168, 7.584], [4.966, 9.235, 8.528], [0.256, 5.11, 7.904], [4.746, 6.894, 11.606], [8.727, 7.411, 11.644], [3.306, 9.262, 6.037], [1.144, 5.974, 11.863], [5.294, 10.384, 9.584], [8.444, 2.309, 6.09], [2.487, 6.628, 24.748], [5.207, 0.428, 15.693], [2.483, 1.379, 24.751], [2.68, 0.39, 21.095], [5.985, 9.068, 24.807], [9.591, 0.122, 21.204], [4.232, 1.418, 22.797], [8.57, 3.656, 17.104], [9.486, 5.257, 23.276], [4.235, 2.672, 24.381], [0.736, 7.92, 24.378], [0.865, 7.096, 20.654], [7.734, 7.921, 24.378], [7.406, 2.789, 19.294], [0.532, 1.456, 20.642], [0.662, 8.012, 18.679], [7.734, 1.421, 22.796], [0.735, 2.67, 24.379], [9.354, 4.036, 18.928], [2.486, 9.069, 24.81], [4.215, 5.354, 19.334], [0.737, 4.142, 22.99], [0.731, 1.42, 22.795], [2.486, 3.82, 24.808], [9.484, 6.625, 24.749], [7.732, 6.671, 22.794], [2.73, 9.259, 15.291], [4.248, 6.06, 17.252], [5.983, 6.628, 24.748], [9.485, 3.816, 24.802], [2.442, 5.56, 21.097], [2.488, 0.007, 23.282], [2.136, 8.521, 17.262], [5.985, 1.379, 24.751], [5.985, 5.257, 23.278], [7.268, 10.421, 17.344], [8.495, 8.428, 18.882], [6.147, 4.363, 19.449], [4.128, 7.044, 20.602], [7.735, 9.394, 22.991], [5.985, 0.008, 23.281], [9.486, 9.065, 24.802], [5.986, 3.819, 24.805], [7.572, 7.021, 20.727], [4.233, 6.669, 22.792], [5.906, 8.049, 20.428], [4.821, 2.88, 20.492], [6.048, 5.516, 21.163], [9.951, 1.301, 15.742], [4.235, 4.142, 22.991], [4.235, 7.919, 24.378], [0.619, 3.429, 18.001], [2.473, 6.866, 16.13], [7.736, 2.672, 24.379], [3.254, 0.669, 15.551], [6.44, 9.282, 15.841], [4.235, 9.392, 22.992], [9.674, 6.215, 17.424], [0.717, 1.576, 17.192], [2.179, 4.376, 19.317], [9.487, 0.007, 23.279], [0.739, 9.393, 22.992], [2.486, 5.257, 23.278], [7.735, 4.144, 22.99], [0.41, 5.389, 19.603], [9.468, 7.471, 21.064], [5.62, 0.327, 21.012], [2.536, 8.157, 20.892], [9.878, 2.996, 20.572], [9.485, 1.375, 24.751], [0.734, 6.668, 22.794], [4.261, 0.834, 18.877], [2.445, 2.68, 11.615], [6.021, 5.092, 17.571], [7.892, 0.472, 19.69], [10.199, 6.799, 11.95], [3.569, 7.657, 18.433], [2.163, 2.327, 15.925], [1.46, 4.689, 15.404], [7.953, 5.462, 19.51], [5.227, 7.73, 16.14], [9.863, 4.994, 14.908], [7.622, 1.842, 16.061], [9.488, 7.928, 17.53], [7.932, 5.431, 15.713], [4.17, 1.256, 20.496], [2.277, 2.519, 20.003], [10.402, 0.236, 13.562], [3.726, 7.525, 14.143], [0.648, 4.48, 11.504], [4.102, 2.867, 13.76], [10.242, 0.885, 18.831], [2.195, 0.111, 17.317], [5.577, 4.82, 12.816], [0.061, 8.83, 16.439], [10.452, 1.978, 12.176]]}, "structure_after_r2SCAN": {"cell_angstrom": [10.5, 10.5, 30.0], "elements": "O O O O Si O O Si O O O Si O O Si O O Si O O O O O O O O O O Si O Si O Si O O Si O Si O O O O Si O Si O O Si O O Si Si Si O O Si O O O O O Si Si O Si Si O Si Si Si O O O O O O O O O O Hf Hf Hf Hf Hf O Hf O O Hf Hf O O O O O O O O Hf O O O Hf Hf O Hf O O Hf Hf O Hf O O Hf O O O O O O Hf O O Hf Hf Hf O O Hf Hf Hf O Hf O O O O O O O O O O O La O O O La O O O La Tc La Tc O La La O O O O O O O", "tags": "010000101011000010001100101101100111011101101010101010001111111000110110212121212221211122121222221122121221111222212111122112112111222211111221111111111111111111111111", "positions_angstrom": [[1.927, 1.31, 7.586], [5.816, 9.014, 13.473], [3.949, 4.829, 5.815], [0.362, 1.265, 5.465], [1.901, 1.433, 5.953], [4.692, 8.739, 5.331], [7.351, 6.516, 12.056], [2.369, 4.428, 5.945], [6.252, 3.666, 14.817], [0.579, 6.617, 7.388], [1.864, 6.214, 13.047], [5.975, 5.809, 11.535], [9.398, 4.539, 7.166], [5.057, 4.369, 8.015], [8.849, 8.543, 6.01], [2.846, 0.21, 5.438], [0.585, 9.361, 11.956], [0.757, 1.27, 8.702], [10.086, 7.746, 5.289], [2.122, 8.178, 5.81], [7.633, 0.108, 14.168], [4.191, 5.387, 14.794], [7.41, 8.107, 5.378], [7.438, 3.297, 8.391], [5.692, 2.462, 10.041], [5.612, 6.641, 6.624], [4.58, 7.782, 9.236], [2.227, 6.366, 10.476], [5.364, 5.053, 6.584], [2.635, 4.847, 17.108], [3.236, 1.949, 12.528], [6.166, 9.104, 7.449], [8.04, 3.655, 6.914], [2.357, 0.952, 13.433], [10.026, 5.827, 9.213], [9.666, 7.478, 8.902], [9.86, 1.13, 7.898], [1.22, 9.277, 10.517], [4.337, 1.066, 11.759], [0.593, 2.685, 9.529], [2.357, 2.89, 5.391], [8.326, 8.864, 12.394], [4.952, 4.173, 14.028], [6.804, 4.389, 6.103], [0.787, 2.953, 11.144], [1.598, 4.3, 7.4], [2.799, 8.796, 10.798], [5.981, 8.136, 6.141], [6.784, 0.369, 11.594], [1.528, 5.65, 5.19], [5.55, 0.988, 10.718], [9.491, 1.085, 6.31], [6.09, 3.772, 9.162], [8.904, 10.156, 5.859], [3.611, 9.394, 7.637], [0.962, 7.053, 5.871], [7.938, 8.161, 15.91], [0.446, 8.357, 9.407], [8.466, 7.719, 9.999], [1.245, 0.219, 9.794], [6.264, 5.051, 10.146], [7.06, 9.838, 12.844], [3.526, 7.389, 10.422], [8.875, 8.168, 7.584], [4.966, 9.235, 8.528], [0.256, 5.11, 7.904], [4.657, 6.839, 11.521], [8.63, 7.458, 11.581], [3.306, 9.262, 6.037], [1.041, 6.023, 11.677], [5.245, 10.426, 9.54], [8.444, 2.309, 6.09], [2.221, 6.861, 24.371], [5.037, 0.622, 15.497], [2.217, 1.612, 24.374], [2.399, 0.584, 20.716], [5.719, 9.301, 24.43], [9.36, 0.347, 20.84], [3.966, 1.652, 22.42], [8.476, 3.916, 16.72], [9.22, 5.49, 22.9], [3.969, 2.905, 24.004], [0.47, 8.153, 24.001], [0.624, 7.322, 20.311], [7.468, 8.154, 24.001], [7.195, 2.957, 18.809], [0.277, 1.7, 20.297], [0.397, 8.237, 18.336], [7.468, 1.654, 22.419], [0.469, 2.904, 24.002], [9.161, 4.244, 18.588], [2.22, 9.302, 24.433], [4.009, 5.561, 18.993], [0.471, 4.375, 22.613], [0.465, 1.653, 22.418], [2.22, 4.053, 24.431], [9.218, 6.858, 24.372], [7.466, 6.904, 22.417], [2.604, 9.461, 15.083], [4.069, 6.248, 16.93], [5.717, 6.861, 24.371], [9.219, 4.05, 24.425], [2.205, 5.792, 20.73], [2.222, 0.24, 22.905], [1.928, 8.709, 16.944], [5.719, 1.612, 24.374], [5.719, 5.49, 22.9], [7.048, 10.508, 17.161], [8.277, 8.567, 18.521], [5.942, 4.553, 19.096], [3.902, 7.273, 20.237], [7.469, 9.627, 22.614], [5.719, 0.241, 22.904], [9.22, 9.298, 24.425], [5.72, 4.052, 24.428], [7.333, 7.233, 20.355], [3.967, 6.902, 22.414], [5.69, 8.288, 20.055], [4.623, 3.098, 20.085], [5.802, 5.751, 20.793], [9.748, 1.501, 15.494], [3.969, 4.375, 22.614], [3.969, 8.152, 24.002], [0.462, 3.654, 17.709], [2.29, 7.052, 15.826], [7.47, 2.905, 24.002], [3.089, 0.885, 15.362], [6.224, 9.472, 15.616], [3.969, 9.625, 22.615], [9.46, 6.399, 17.107], [0.527, 1.8, 16.91], [1.985, 4.595, 18.974], [9.221, 0.24, 22.902], [0.473, 9.626, 22.615], [2.22, 5.49, 22.901], [7.469, 4.377, 22.612], [0.2, 5.636, 19.222], [9.22, 7.73, 20.69], [5.333, 0.555, 20.667], [2.294, 8.376, 20.52], [9.664, 3.266, 20.275], [9.219, 1.608, 24.374], [0.468, 6.901, 22.417], [3.992, 1.048, 18.518], [2.39, 2.771, 11.455], [5.852, 5.309, 17.255], [7.593, 0.643, 19.443], [10.11, 6.851, 11.815], [3.361, 7.862, 18.107], [1.967, 2.527, 15.651], [1.246, 4.895, 15.113], [7.757, 5.623, 19.212], [5.061, 7.883, 15.867], [9.689, 5.368, 14.512], [7.438, 2.016, 15.971], [9.289, 8.104, 17.169], [7.752, 5.62, 15.321], [3.885, 1.492, 20.13], [2.096, 2.734, 19.703], [10.268, 0.288, 13.478], [3.551, 7.733, 13.865], [0.541, 4.518, 11.425], [3.952, 2.93, 13.643], [9.925, 1.194, 18.496], [1.944, 0.305, 17.06], [5.544, 4.721, 12.615], [-0.107, 8.998, 16.066], [10.384, 2.021, 12.066]]}, "run_times": ["melt and quench of 2 cells with the learned potential PET-MAD, 64 runs (168 atoms): 2,134 to 11,784 s each on 4 vCPUs (AMD EPYC, Intel Xeon).", "r²SCAN relaxation, 128 runs (168 atoms): 155 to 1,141 s each on 16 vCPUs (AMD EPYC, Intel Xeon).", "HSE06 single point, 4 runs (168 atoms): 984 to 2,833 s each on 16 vCPUs (AMD EPYC, Intel Xeon)."]}